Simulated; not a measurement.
{"formula": "V6Cr5Fe", "space_group": "Immm", "property": "orbital make-up of the electronic states", "method": {"name": "r²SCAN, with Löwdin's projections of the states", "program": "our DFT code", "known_error": "In our tests on 61 crystals, our DFT code and VASP agreed within 0.05 eV on a centre and 1 point on a share nine times in ten, but another choice of orbitals often changes a share by 10 to 60% of itself, and typically moves a centre by 0.1 eV, or by 0.3 for an early metal's d and 0.7 for a metal's p."}, "notes": ["Our DFT code projects the states on free atoms' orbitals, made orthogonal by Löwdin's method, and our own script averages over energy, so counts and shares are approximate.", "A shell's centre is the mean energy of the middle 80% of its filled states, over all its element's atoms, and its marks are the means around their 10% and 90% points. Its count includes its share of the bonds, so a formally empty shell has one too.", "Energies are from the Fermi level, and states are counted down to −12 eV, or −17 for V 3d and Cr 3d. A shell may have gaps between its marks, so its centre is a mean and needn't be a level. Weight in a distant band can pull a mark far out, and the centre too.", "Densities of states are of both spins, and are converged to about 5%, except beside narrow peaks and in dips. Those at the Fermi level are averaged over about 0.1 eV, so beside a steep edge they take in its tail.", "The rest of the states lies in shells that aren't named, such as most elements' outer s, or in no orbital, as between the atoms. Most metals' empty p shells aren't projected on, so their neighbours' counts and shares take in part of that weight.", "The remaining notes are on the crystal's structure and ground state.", "r²SCAN puts the magnetic metals Cr, Fe and Co too low in energy beside many of their compounds, so one that has been made can seem unstable, most of all where that element is among its competing phases.", "r²SCAN can give a metal moments that are too large, or that the real one lacks, and can choose the wrong order."], "values": {"filled_shells": {"V 3d": {"electrons_per_atom": 3.9, "centre_eV": -1.66, "lower_mark_eV": -3.3, "upper_mark_eV": -0.4}, "Cr 3d": {"electrons_per_atom": 5.2, "centre_eV": -1.63, "lower_mark_eV": -3.2, "upper_mark_eV": -0.5}, "Fe 3d": {"electrons_per_atom": 6.8, "centre_eV": -2.45, "lower_mark_eV": -3.6, "upper_mark_eV": -0.9}}, "states_at_the_fermi_level_per_eV_per_atom": 0.74, "mean_states_per_eV_per_atom_in_ranges_from_the_fermi_level": {"−1.5 to 0 eV": 1.59, "−0.3 to 0 eV": 0.96, "0 to 0.3 eV": 0.54, "0 to 1.5 eV": 0.56}, "shares_at_the_fermi_level_percent": {"V 3d": 52, "Cr 3d": 28, "Fe 3d": 4, "the rest": 16}, "states_at_the_fermi_level_per_eV_per_atom_of_its_element": {"V 3d": 0.77, "Cr 3d": 0.5, "Fe 3d": 0.34}}, "structure": {"cell": {"a": 4.158, "b": 5.872, "c": 12.423}, "sites": [["V", "4g", 0, 0.2497, 0], ["V", "8l", 0, 0.2503, 0.3332], ["Cr", "2b", 0, 0.5, 0.5], ["Cr", "4i", 0, 0, 0.1665], ["Cr", "4j", 0.5, 0, 0.3343], ["Fe", "2c", 0.5, 0.5, 0]], "relaxed_in": "r²SCAN", "starting_structure": "a calculated one from the Alexandria database"}, "ground_state": {"method": "r²SCAN", "program": "our DFT code", "energy_above_hull_meV_per_atom": 12, "magnetic_order": "ferrimagnetic"}, "notes_on_the_results": {"notes": ["Within 1.5 eV of the Fermi level the density of states, per eV and atom and averaged over about 0.1 eV, is highest (1.92) at −0.90 eV. It stays above half of that from −2.23 to −0.18 eV, which reaches beyond those 1.5 eV. Within 1.5 eV of the Fermi level it is lowest (0.37) at +0.35 eV."]}, "run_times": {"this_property": ["Our DFT code, r²SCAN single point with density of states (12 atoms, 9×9×9 k-mesh, 17×17×17 k-mesh for the density of states, spin-polarised): 2.3 min on 16 vCPUs (AMD EPYC)."]}}